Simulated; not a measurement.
{"formula": "Ba3PdIn", "space_group": "C2/m", "property": "plasma frequency and Fermi velocity", "method": {"name": "r²SCAN", "program": "The DFT code and BoltzTraP2 26.3.1", "known_error": "In our tests on 28 metals, its plasma frequencies missed the measured ones by 13% in the median and were mostly too high, most of all in the magnets Fe and FeSn, at 1.7 and 2.6 times the measured."}, "notes": ["BoltzTraP2 interpolated the bands from 384 irreducible k-points. The sums over the Fermi surface are at 300 K, without spin–orbit coupling. The plasma frequency is Drude's, unscreened. All electrons are taken to have one mean free path λ, which isn't calculated. Correlations that make electrons heavier are left out.", "These are the figures of the magnetic order that is given, and can change much with that order.", "The remaining notes are on the crystal's structure and ground state.", "r²SCAN can give a metal moments that are too large, or that the real one lacks, and can choose the wrong order."], "caution": "The crystal's structure or ground state is in some doubt; see the notes after the results.", "structure": {"cell": {"a": 17.763, "b": 4.712, "c": 11.725, "beta": 122.96}, "sites": [["Ba", "4i", 0.0957, 0, 0.4532], ["Ba", "4i", 0.3343, 0, 0.1849], ["Ba", "4i", 0.3637, 0, 0.7918], ["Pd", "4i", 0.2665, 0, 0.4367], ["In", "4i", 0.0614, 0, 0.9257]], "relaxed_in": "r²SCAN", "starting_structure": "a calculated one from the Alexandria database"}, "values": {"plasma_frequency_eV": 1.8, "rms_fermi_velocity_1e5_m_per_s": 3.06, "resistivity_times_mean_free_path_1e-16_ohm_m2": 50.8, "lowest_plasma_frequency_eV": 1.21, "highest_plasma_frequency_eV": 2.52, "resistivity_times_mean_free_path_along_best_axis_1e-16_ohm_m2": 29.8, "resistivity_times_mean_free_path_along_worst_axis_1e-16_ohm_m2": 91.2, "spin_polarisation_of_current_percent": -4}, "ground_state": {"method": "r²SCAN", "program": "dft", "energy_above_hull_meV_per_atom": 78, "magnetic_order": "ferromagnetic", "kind_of_order_is_decided_in_this_method": false}, "notes_on_the_results": {"notes": ["The plasma frequency is 2.52 eV along b, 1.38 at 14° from a and 1.21 at 14° from the normal to the ab plane, with a root mean square of 1.80.", "The resistivity times λ is 29.8 × 10⁻¹⁶ Ω m² along b, 69.1 at 7° from a and 91.2 at 7° from the normal to the ab plane, with a harmonic mean of 50.8.", "The mean plasma frequency is 1.25 eV for the majority spin and 1.30 eV for the minority spin, which add in squares. In these sums the two spins have 0.20 and 0.34 states per eV and atom, with root-mean-square velocities of 3.48 and 2.78 × 10⁵ m/s. With one relaxation time, the current's spin polarisation is 4%, in favour of the minority spin.", "The remaining notes are on the crystal's structure and ground state.", "The magnetic order is undecided, since no order with opposed spins was tried."]}, "run_times": {"this_property": ["r²SCAN single point with band energies, 5 runs (10 atoms, 240 k-points, spin-polarised): from 35 s (bands at 148 k-points) to 71 s (bands at 320 k-points) on 16 vCPUs (AMD EPYC), summing to 4.2 min.", "BoltzTraP2, band interpolation and Boltzmann transport, 3 runs (10 atoms): from 4 s (12 bands, 148 irreducible k-points) to 6 s (11 bands, 58 irreducible k-points) on 4 vCPUs, summing to 14 s.", "Together these used 68 vCPU-minutes."]}}